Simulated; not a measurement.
{"formula": "YVO2(SeO3)2", "space_group": "Aem2", "property": "surface energy and band edges", "of": {"face": "(1 1 0)", "termination": "O, with O at 0.13 Å and O at 0.34 Å beneath it as cut"}, "method": {"name": "r²SCAN on a slab, with HSE06 for the band edges that are marked so", "program": "dft", "known_error": "In our tests on ten faces, ionisation energies were on average 0.4 eV off in HSE06 and 0.8 in r²SCAN, and up to 1.1 and 1.7 too low (MgO), and seven faces' affinities 0.3 and 0.4 eV off on average, and up to 0.9 and 1.2; the surface energy is untested."}, "notes": ["The band edges are the crystal's own, and leave out the face's states in the gap.", "The cut parts a slightly buckled plane of atoms, and a face that ends in the whole plane can have very different values.", "The cut breaks 3.9 Se–O (1.71 to 1.73 Å), 3.9 Y–O (2.31 to 2.33 Å) and 1.9 V–O (1.87 Å) bonds per nm², for the two new faces together.", "The slab is bare and stoichiometric. A learned potential (PET-OMat) chose its cut and starting positions, from which r²SCAN relaxed it, with its middle held. A reconstruction may have been missed.", "The remaining notes are on the crystal's structure and ground state.", "The gap in r²SCAN is typically 20 to 30% too narrow, by our tests."], "caution": "Some of these results are doubtful; see the notes after them.", "structure": {"cell": {"a": 10.58, "b": 7.255, "c": 8.055}, "sites": [["Y", "4a", 0, 0, 0], ["V", "4b", 0.5, 0, 0.0095], ["Se", "4c", 0.2021, 0.25, 0.311], ["Se", "4c", 0.2738, 0.25, 0.8523], ["O", "4b", 0.5, 0, 0.2079], ["O", "4c", 0.1229, 0.25, 0.9269], ["O", "4c", 0.1375, 0.25, 0.5093], ["O", "4c", 0.4664, 0.25, 0.4711], ["O", "8d", 0.1122, 0.0697, 0.2433], ["O", "8d", 0.3242, 0.0626, 0.9665]], "relaxed_in": "r²SCAN", "starting_structure": "a measured one from the Crystallography Open Database", "slab": {"atoms": 144, "thickness_A": 18.0, "surface_cell": {"a": 8.05, "b": 12.83, "gamma": 90.0}}}, "values": {"surface_energy_J_per_m2": 0.7, "ionisation_energy_eV": 7.04, "electron_affinity_eV": 5.57, "ionisation_energy_hse06_eV": 7.83, "electron_affinity_hse06_eV": 5.26, "gap_at_face_eV": 1.13, "filled_surface_states_above_valence_top_eV": 0.23, "empty_surface_states_below_conduction_bottom_eV": 0.12, "tensile_surface_stress_averaged_over_directions_N_per_m": 0.4, "outer_atoms_move_out_from_slab_middle_A": {"O": -0.33}}, "ground_state": {"method": "r²SCAN", "program": "dft", "energy_above_hull_meV_per_atom": 14, "magnetic_order": "none"}, "notes_on_the_results": {"notes": ["Relaxing forms new V–O bonds of 1.78 Å in place of severed ones.", "It moves O atoms by up to 3.0 Å, so the values are of a face that has rearranged, and may no longer end as it was cut.", "The surface energy isn't converged with thickness: a thinner slab gives 0.79 J/m².", "Relaxed in a learned potential, the crystal itself gains a little by distorting, which may have lowered this surface energy by up to 0.03 J/m².", "Another cut of this face gives 0.39 J/m²."]}, "run_times": {"this_property": ["The learned potential PET-OMat, first guess at the structure, which DFT may not use (24 atoms): 14 s on 4 vCPUs (AMD EPYC).", "The learned potential PET-OMat, screening and relaxations of candidate slabs, 6 runs (at most 128 atoms): from 2.2 min (1 face) to 11 min (12 faces) on 16 vCPUs (AMD EPYC), summing to 28 min.", "r²SCAN single point, 31 runs: from 17 s (96 atoms, 2 k-points, cell with vacuum) to 8.8 min (120 atoms, 40 k-points, cell with vacuum) on 16 vCPUs (AMD EPYC), summing to 85 min.", "r²SCAN single point, 7 runs (24 atoms): from 16 s (40 k-points) to 42 s (54 k-points) on 4 vCPUs, summing to 3.8 min.", "r²SCAN relaxation in a fixed cell, 7 runs (cell with vacuum): from 94 s (144 atoms, 4 k-points, 9 steps) to 5.2 min (120 atoms, 25 k-points, 6 steps) on 16 vCPUs (AMD EPYC), summing to 22 min.", "r²SCAN single point with band energies, 3 runs (cell with vacuum): from 3.3 min (144 atoms, 6 k-points, bands at 14 k-points) to 7.5 min (120 atoms, 64 k-points, bands at 15 k-points) on 16 vCPUs (AMD EPYC), summing to 14 min.", "r²SCAN single point with band energies, 2 runs (24 atoms, bands at 1 k-point): 21 s (32 k-points) and 30 s (75 k-points) on 4 vCPUs (AMD EPYC).", "HSE06 single point with band energies (24 atoms, 75 k-points, bands at 1 k-point): 75 s on 16 vCPUs (AMD EPYC).", "HSE06 single point, 2 runs (96 atoms, 2 k-points, cell with vacuum): 1.7 to 1.9 min each on 16 vCPUs (AMD EPYC).", "Together these used 41 vCPU-hours.", "These runs were for 10 cuts of its faces together."]}}